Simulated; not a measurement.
{"formula": "KMnCl3", "space_group": "Pnma", "property": "band gap", "method": {"name": "HSE06, without phonons or spin–orbit coupling", "program": "dft"}, "notes": ["HSE06's band edges were sought on its k-mesh, at points where the ground state's bands lie at or near their edges, and where its own levels pointed to a narrower gap. So a place that symmetry doesn't fix is usually taken from those bands, and is only rough.", "Excitations within a partly filled d shell can absorb light far below this gap.", "Coordinates of k are in the reciprocal axes of the conventional cell.", "The remaining notes are on the crystal's structure and ground state.", "r²SCAN+U can choose the wrong magnetic order, or give one to a crystal that really has none."], "caution": "The crystal's structure or ground state is in some doubt; see the notes after the results.", "structure": {"cell": {"a": 8.819, "b": 3.879, "c": 14.41}, "sites": [["K", "4c", 0.0654, 0.25, 0.1768], ["Mn", "4c", 0.3332, 0.25, 0.9457], ["Cl", "4c", 0.2173, 0.25, 0.7925], ["Cl", "4c", 0.328, 0.25, 0.5079], ["Cl", "4c", 0.4802, 0.25, 0.1002]], "relaxed_in": "r²SCAN+U (U = 1.7 eV on Mn)", "starting_structure": "a calculated one from the Materials Project"}, "values": {"band_gap_eV": 4.87, "gap_type": "indirect", "valence_top_at": "zone-boundary point k = (0.5, 0, 0)", "conduction_bottom_at": "Γ", "least_direct_gap_eV": 4.98, "least_direct_gap_at": "near k = (0.27, 0, 0.18)", "sizes_of_the_largest_moments_within_atomic_spheres_μB": {"Mn": 4.45}}, "measured": ["Measured: ordered moment 3.78 μB (orthorhombic, for Mn, 1.4 K).", "Measured: ordered moment 3.78 μB (β, for Mn, spiral magnetic structure)."], "ground_state": {"method": "r²SCAN+U", "program": "dft", "energy_above_hull_meV_per_atom": 0, "band_gap_eV": 4.11, "magnetic_order": "antiferromagnetic", "kind_of_order_is_decided_in_this_method": false}, "notes_on_the_results": {"notes": ["The remaining notes are on the crystal's structure and ground state.", "The magnetic order is undecided, since the lowest states are too close to rank with confidence.", "The gap depends on the order: in r²SCAN+U and on the same k-points, another state, with a net moment of 5.0 μB per formula unit, has a gap that is 0.06 eV narrower."], "on_the_method": {"known_error": "We have no test on such salts of divalent manganese, and in our tests on ten ionic halides without moments, to which it gave 4 to 6 eV, HSE06 was 1.1 to 2.6 eV narrower than the measured band gap."}}, "run_times": {"this_property": ["HSE06 single point with band energies (20 atoms, 18 k-points, bands at 9 k-points, spin-polarised): 43 s on 16 vCPUs (AMD EPYC)."]}}